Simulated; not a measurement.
{"formula": "NiH2F6", "space_group": "C2/c", "property": "effective masses", "method": {"name": "r²SCAN+U without spin–orbit coupling or phonons, as the bare bands' conductivity masses, averaged over each edge's carriers at 300 K", "program": "The DFT code and BoltzTraP2 26.3.1"}, "notes": ["A carrier's mass is the harmonic mean over directions.", "The distance to the next band is the least at one k-point, among the states within 0.1 eV of the edge.", "The moments are held in their order, which a real crystal may have lost at 300 K. Another order, even of nearly the same energy, can halve or double a heavy mass.", "Values are capped at 50 mₑ. A heavier mass is only rough, and the interpolation's noise can make it far too light.", "These masses can depend strongly on the U, and with the same U two codes differed by a quarter in one of our tests. Real carriers in such a crystal may hop as small polarons, which are left out.", "Coordinates of k are in the reciprocal axes of the conventional cell.", "The remaining notes are on the crystal's structure and ground state.", "In our tests on five chlorides and bromides, the gap in r²SCAN with a U was up to 1.5 eV too narrow. We have tested no fluoride, whose gap may be several eV too narrow.", "r²SCAN+U can choose the wrong magnetic order, or give one to a crystal that really has none."], "caution": "Some of these results are doubtful; see the notes after them.", "structure": {"cell": {"a": 8.236, "b": 8.654, "c": 5.579, "beta": 107.62}, "sites": [["Ni", "4e", 0, 0.0803, 0.25], ["H", "8f", 0.2476, 0.1873, 0.7304], ["F", "8f", 0.0743, 0.4586, 0.5595], ["F", "8f", 0.1276, 0.0827, 0.6182], ["F", "8f", 0.1664, 0.2326, 0.1819]], "relaxed_in": "r²SCAN+U (U = 2.4 eV on Ni)", "starting_structure": "a calculated one from the Alexandria database"}, "values": {"electron_mass_mₑ": "over 50", "electron_masses_by_direction_mₑ": {"at 6° from the normal to the bc plane": "over 50", "at 6° from c": "over 50", "along b": "over 50"}, "electron_density_of_states_mass_mₑ": 38, "effective_density_of_conduction_states_at_300_K_per_cm3": 5.8e+21, "conduction_bottom_at": "zone-boundary point k = (0.5, 0.5, 0)", "distance_to_the_next_conduction_band_of_its_spin_eV": 0.0, "hole_mass_mₑ": 21, "hole_masses_by_direction_mₑ": {"along b": 16, "at 9° from a": 18, "at 9° from the normal to the ab plane": 36}, "hole_density_of_states_mass_mₑ": 14, "effective_density_of_valence_states_at_300_K_per_cm3": 1.3e+21, "valence_top_at": "zone-boundary point k = (1, 0, −0.5)", "distance_to_the_next_valence_band_of_its_spin_eV": 0.01}, "ground_state": {"method": "r²SCAN+U", "program": "dft", "energy_above_hull_meV_per_atom": 69, "magnetic_order": "antiferromagnetic"}, "notes_on_the_results": {"notes": ["Electrons, whose edge lies at the zone-boundary point k = (0.5, 0.5, 0): 61 mₑ at 6° from the normal to the bc plane, 130 at 6° from c and 210 along b, with a harmonic mean of 100. Their density-of-states mass, with all bands and valleys, is 37.8 mₑ. At the edge's own wavevector, the next band of its spin lies 0.06 eV higher. Among the states within 0.1 eV of the edge, that vertical distance falls to zero."], "on_the_method": {"known_error": "We have no test on magnets or on bands as narrow as its electrons' and holes', whose masses depend strongly on the functional and the U, and whose real carriers often hop as small polarons."}}, "run_times": {"this_property": ["r²SCAN+U single point with band energies, 4 runs (18 atoms, 245 k-points, spin-polarised): from 31 s (bands at 83 k-points) to 68 s (bands at 320 k-points) on 16 vCPUs (Intel Xeon), summing to 3.2 min.", "BoltzTraP2, band interpolation and Boltzmann transport (18 atoms, 12 bands, 131 irreducible k-points): 4 s on 4 vCPUs (AMD EPYC).", "Together these used 51 vCPU-minutes."]}}